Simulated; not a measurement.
{"material": "amorphous Zr₀.₇Ta₀.₃O₂.₁₅ on SiGe₃", "family": "amorphous insulators on silicon, germanium and other cubic channels", "design": {"channel": "SiGe3", "host": "Zr", "guest": "Ta", "share": 0.3, "nitrogen": 0}, "what": "one cell of amorphous Zr₀.₇Ta₀.₃O₂.₁₅", "formula": "Ta10Zr23O71", "method": "Quenched from the melt with the learned potential PET-MAD, which also gave the vibrations, and relaxed with its cell in r²SCAN (our DFT code). The gap with vibrations is from one snapshot, so its difference from the gap at rest is noisy. A gap is at Γ. It passes over one filled level for every 20 anions, and up to as many empty ones that are spread over fewer than ten atoms. The optical permittivity is from r²SCAN in VASP.", "check_against_measurements": {"summary": "This method failed its check, against internal photoemission from one group on 12 channels and photoemission from seven groups on silicon. Between channels, a change in the insulator's conduction edge over the channel's valence edge was 0.68 eV off (root mean square), where 0.5 was allowed and predicting no change gives 0.70. A change of insulator was 0.69 eV off for electrons, against 0.64, and 0.87 for holes, against 0.92. Without silica, both were about twice as far off as predicting no change. Against internal photoemission, the conduction edges of insulators other than silica lay 0.5 eV too low on silicon, on average, and 0.5 eV too high on germanium. Barriers for holes were 0.7 eV too high on average, and Al₂O₃'s and HfO₂'s on silicon 0.9 to 2.3 eV too high. Nine of the alloy channels weren't compared, SiGe among them. The channel's gap, which the barrier for electrons subtracts, is unchecked, as are the density, the permittivity and the bonds.", "properties": {}}, "caveats": ["By our own rule, a cell is partly crystallised if its cations' strongest Bragg peak is over half a perfect crystal's. Glassy ones have 0.15 to 0.4 of it, and some lie between.", "The hybrid's gaps of these glasses can miss those of real films by about 2 eV either way. Silica's is 9.9 eV against a measured 8.9 (Afanas'ev and Stesmans, 2000)."], "quench_ps": 13.8, "partly_crystallised": false, "density_g_cm3": 6.126, "optical_permittivity_zz": 4.396, "gap_ev": {"r2scan": 4.249, "hse06": 5.308, "dielectric_dependent_pbe0": 5.863, "dielectric_dependent_pbe0_with_vibrations": 5.735}, "cations": {"Ta": {"anions_around": 6.0, "median_bond_angstrom": 1.993}, "Zr": {"anions_around": 6.609, "median_bond_angstrom": 2.137}}, "largest_force_left_ev_angstrom": 0.045, "structure_from_learned_potential": {"lattice_angstrom": [[11.148, 0.0, 0.0], [0.0, 11.148, 0.0], [0.0, 0.0, 11.148]], "sites_fractional": [["O", 0.6363, 0.4191, 0.0246], ["O", 0.9688, 0.6682, 0.7248], ["Zr", 0.9127, 0.2835, 0.2467], ["O", 0.1581, 0.9405, 0.7156], ["Ta", 0.4446, 0.9638, 0.3779], ["O", 0.3624, 0.762, 0.1154], ["O", 0.4029, 0.9898, 0.5662], ["O", 0.1788, 0.6556, 0.2383], ["O", 0.3493, 0.8168, 0.3889], ["O", 0.7247, 0.6001, 0.1424], ["O", 0.2296, 0.4922, 0.5906], ["O", 0.8645, 0.2033, 0.6183], ["Zr", 0.9489, 0.9229, 0.2872], ["O", 0.6079, 0.7585, 0.7031], ["O", 0.0888, 0.2995, 0.6442], ["Zr", 0.7002, 0.068, 0.0803], ["Zr", 0.4813, 0.1502, 0.6143], ["O", 0.1358, 0.9007, 0.2979], ["Zr", 0.1905, 0.0595, 0.2158], ["O", 0.4728, 0.5367, 0.6389], ["Zr", 0.9686, 0.6297, 0.8948], ["O", 0.9801, 0.4343, 0.1822], ["Ta", 0.8939, 0.8585, 0.0172], ["Ta", 0.9441, 0.1342, 0.4835], ["O", 0.6316, 0.0556, 0.6774], ["Zr", 0.4743, 0.6793, 0.4934], ["O", 0.3316, 0.1967, 0.1703], ["O", 0.3598, 0.0891, 0.7641], ["O", 0.3852, 0.5104, 0.1544], ["O", 0.0154, 0.1029, 0.3023], ["O", 0.6147, 0.3072, 0.5278], ["O", 0.0804, 0.761, 0.5554], ["O", 0.1132, 0.1899, 0.1025], ["Ta", 0.1999, 0.474, 0.9255], ["O", 0.5249, 0.6575, 0.3007], ["O", 0.6781, 0.1806, 0.9249], ["Zr", 0.7821, 0.1229, 0.7727], ["Ta", 0.6353, 0.2414, 0.3508], ["O", 0.2241, 0.3605, 0.3644], ["O", 0.2511, 0.3184, 0.8262], ["O", 0.8591, 0.1847, 0.106], ["Ta", 0.3626, 0.6496, 0.2358], ["Ta", 0.6942, 0.5818, 0.979], ["O", 0.3078, 0.0572, 0.3523], ["Zr", 0.4309, 0.9035, 0.0378], ["O", 0.2371, 0.3751, 0.0544], ["O", 0.9228, 0.224, 0.8445], ["Zr", 0.3309, 0.9081, 0.7147], ["O", 0.8007, 0.9244, 0.1608], ["O", 0.3324, 0.5399, 0.838], ["O", 0.3201, 0.2481, 0.5951], ["O", 0.5736, 0.8488, 0.4707], ["Zr", 0.3424, 0.406, 0.6929], ["Zr", 0.9217, 0.6302, 0.5218], ["O", 0.7939, 0.1795, 0.374], ["O", 0.7848, 0.5075, 0.641], ["O", 0.9803, 0.4704, 0.5871], ["O", 0.0841, 0.0829, 0.5571], ["O", 0.5183, 0.3716, 0.3131], ["Zr", 0.6708, 0.5327, 0.3043], ["O", 1.0, 0.8294, 0.8823], ["O", 0.9946, 0.2951, 0.4172], ["O", 0.5891, 0.9658, 0.9931], ["Zr", 0.9938, 0.8493, 0.6936], ["Zr", 0.348, 0.3541, 0.2403], ["O", 0.8338, 0.7779, 0.5759], ["O", 0.4907, 0.9431, 0.2207], ["O", 0.1407, 0.1255, 0.8771], ["O", 0.4516, 0.2639, 0.9586], ["O", 0.3758, 0.7462, 0.6408], ["Zr", 0.1712, 0.7466, 0.4029], ["O", 0.8347, 0.5057, 0.8955], ["Ta", 0.5918, 0.325, 0.8938], ["Ta", 0.1196, 0.4055, 0.498], ["O", 0.8386, 0.0122, 0.9379], ["Zr", 0.4781, 0.6684, 0.7957], ["O", 0.1296, 0.6112, 0.9866], ["Zr", 0.9113, 0.3785, 0.7317], ["O", 0.5572, 0.6794, 0.9603], ["O", 0.3264, 0.6074, 0.4093], ["O", 0.8377, 0.5763, 0.3628], ["Zr", 0.2811, 0.1989, 0.9846], ["O", 0.5054, 0.3151, 0.7281], ["O", 0.9746, 0.7544, 0.3537], ["Zr", 0.9923, 0.1255, 0.9873], ["O", 0.2903, 0.0159, 0.0505], ["O", 0.5393, 0.1129, 0.4313], ["O", 0.7984, 0.7294, 0.942], ["O", 0.3963, 0.8293, 0.8649], ["O", 0.7466, 0.3681, 0.2768], ["O", 0.7239, 0.3197, 0.7538], ["O", 0.0194, 0.9662, 0.0934], ["Ta", 0.6313, 0.4435, 0.6352], ["O", 0.6133, 0.1647, 0.2027], ["O", 0.9547, 0.7253, 0.1088], ["Zr", 0.9965, 0.6011, 0.2378], ["O", 0.6006, 0.5055, 0.817], ["O", 0.6213, 0.5549, 0.4852], ["O", 0.0506, 0.4561, 0.8401], ["Zr", 0.6925, 0.8791, 0.6089], ["O", 0.0726, 0.5588, 0.4142], ["O", 0.8505, 0.9656, 0.704], ["Zr", 0.1842, 0.153, 0.6993], ["O", 0.8806, 0.9777, 0.4465]]}, "structure_after_r2scan": {"lattice_angstrom": [[10.963, -0.113, 0.147], [-0.113, 11.323, 0.17], [0.147, 0.17, 11.019]], "sites_fractional": [["O", 0.6055, 0.4088, 0.0301], ["O", 0.006, 0.6692, 0.6888], ["Zr", 0.929, 0.2758, 0.2376], ["O", 0.1405, 0.957, 0.7561], ["Ta", 0.4627, 0.9736, 0.3765], ["O", 0.3978, 0.791, 0.1283], ["O", 0.3994, 0.9816, 0.5585], ["O", 0.1944, 0.6663, 0.2364], ["O", 0.3724, 0.8239, 0.372], ["O", 0.6978, 0.5888, 0.1549], ["O", 0.2245, 0.4709, 0.5883], ["O", 0.8497, 0.1874, 0.6118], ["Zr", 0.9469, 0.8995, 0.291], ["O", 0.6031, 0.7536, 0.6832], ["O", 0.0785, 0.289, 0.6354], ["Zr", 0.6813, 0.0549, 0.1009], ["Zr", 0.4687, 0.1345, 0.6302], ["O", 0.1416, 0.8926, 0.292], ["Zr", 0.1886, 0.0562, 0.2199], ["O", 0.4836, 0.5343, 0.624], ["Zr", 0.9429, 0.6203, 0.8585], ["O", 0.9991, 0.4373, 0.1944], ["Ta", 0.8891, 0.8485, 0.0223], ["Ta", 0.9342, 0.1167, 0.481], ["O", 0.626, 0.047, 0.6827], ["Zr", 0.4943, 0.6957, 0.4983], ["O", 0.3235, 0.2173, 0.1707], ["O", 0.3484, 0.0659, 0.7605], ["O", 0.3929, 0.5318, 0.1538], ["O", 0.0084, 0.0726, 0.3056], ["O", 0.663, 0.3594, 0.5025], ["O", 0.1596, 0.8285, 0.5752], ["O", 0.0923, 0.1961, 0.1178], ["Ta", 0.1818, 0.4784, 0.9104], ["O", 0.5359, 0.6467, 0.3205], ["O", 0.6752, 0.1788, 0.9322], ["Zr", 0.773, 0.1092, 0.7806], ["Ta", 0.6441, 0.2494, 0.3444], ["O", 0.2276, 0.3788, 0.3566], ["O", 0.2379, 0.3276, 0.8226], ["O", 0.8482, 0.176, 0.1104], ["Ta", 0.3754, 0.6661, 0.2422], ["Ta", 0.6753, 0.57, 0.9926], ["O", 0.3206, 0.0548, 0.3384], ["Zr", 0.408, 0.91, 0.9986], ["O", 0.2314, 0.394, 0.0468], ["O", 0.9246, 0.2032, 0.8341], ["Zr", 0.3003, 0.8909, 0.6902], ["O", 0.7962, 0.919, 0.1664], ["O", 0.3195, 0.5448, 0.8239], ["O", 0.3146, 0.2383, 0.6052], ["O", 0.5873, 0.8623, 0.4654], ["Zr", 0.3488, 0.4007, 0.6873], ["Zr", 0.8946, 0.617, 0.5249], ["O", 0.7978, 0.1751, 0.3658], ["O", 0.8056, 0.5228, 0.6843], ["O", 0.9427, 0.4356, 0.544], ["O", 0.0655, 0.0632, 0.573], ["O", 0.5238, 0.3817, 0.3173], ["Zr", 0.6781, 0.5222, 0.3244], ["O", 0.9811, 0.8106, 0.8714], ["O", 0.0158, 0.2651, 0.4058], ["O", 0.5705, 0.9741, 0.9865], ["Zr", 0.0014, 0.8563, 0.6856], ["Zr", 0.3583, 0.3715, 0.2346], ["O", 0.8401, 0.7734, 0.5908], ["O", 0.5543, 0.9777, 0.235], ["O", 0.1393, 0.1382, 0.8931], ["O", 0.4407, 0.2541, 0.9306], ["O", 0.3729, 0.7355, 0.6337], ["Zr", 0.1836, 0.7505, 0.4167], ["O", 0.8186, 0.4997, 0.9265], ["Ta", 0.5927, 0.3201, 0.8911], ["Ta", 0.111, 0.4017, 0.4871], ["O", 0.8267, 1.0, 0.9465], ["Zr", 0.4739, 0.6657, 0.7877], ["O", 0.0897, 0.6037, 0.9719], ["Zr", 0.9153, 0.3536, 0.7132], ["O", 0.5526, 0.68, 0.9483], ["O", 0.3287, 0.6247, 0.4173], ["O", 0.8519, 0.5824, 0.347], ["Zr", 0.2699, 0.2173, 0.9931], ["O", 0.5162, 0.3119, 0.7046], ["O", 0.9902, 0.7561, 0.399], ["Zr", 0.98, 0.1169, 0.9947], ["O", 0.2856, 0.0294, 0.0553], ["O", 0.5413, 0.1331, 0.4446], ["O", 0.7957, 0.7154, 0.9612], ["O", 0.374, 0.8179, 0.8473], ["O", 0.7648, 0.3704, 0.2707], ["O", 0.7278, 0.3186, 0.7529], ["O", 0.0222, 0.9585, 0.0786], ["Ta", 0.6482, 0.4554, 0.6379], ["O", 0.6102, 0.1919, 0.1951], ["O", 0.9486, 0.7498, 0.1553], ["Zr", 0.0145, 0.6009, 0.2434], ["O", 0.591, 0.4969, 0.8179], ["O", 0.6756, 0.5903, 0.5063], ["O", 0.0326, 0.4523, 0.8189], ["Zr", 0.7061, 0.8857, 0.6032], ["O", 0.0788, 0.5671, 0.4277], ["O", 0.8478, 0.961, 0.7104], ["Zr", 0.1711, 0.1456, 0.7104], ["O", 0.8559, 0.9646, 0.4521]]}, "run_times": ["r²SCAN and HSE06 on the channel's crystal in our DFT code (8 atoms): 227 s on 16 vCPUs (AMD EPYC).", "melt, quench and vibrations of the glass with PET-MAD, 6 runs (104 atoms): 2,234 to 3,612 s each on 4 vCPUs (AMD EPYC).", "r²SCAN relaxation of the glass in our DFT code, 6 runs (104 atoms): 154 to 640 s each on 16 vCPUs (AMD EPYC, Intel Xeon).", "levels of the glass in our DFT code, once with HSE06 and twice with dielectric-dependent PBE0, 6 runs (104 atoms): 223 to 588 s each on 16 vCPUs (AMD EPYC, Intel Xeon).", "melt and quench of the insulator on the channel with PET-MAD, 10 runs (230 atoms): 1,165 to 2,558 s each on 16 vCPUs (AMD EPYC).", "r²SCAN relaxation of the stack in our DFT code, 10 runs (230 atoms): 184 to 433 s each on 16 vCPUs (AMD EPYC)."]}